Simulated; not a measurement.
{"formula": "Nd2Cu2O5", "space_group": "Pbam", "property": "orbital make-up of the electronic states", "method": {"name": "r²SCAN+U (U = 3 eV on Cu), with Löwdin's projections of the states", "program": "our DFT code", "known_error": "In our tests on eleven compounds of Cr to Ni, VASP's U, which acts on other orbitals than our DFT code's, gave the d states 1 to 9 points more of the valence edge, in one made the lowest empty state another band's, and moved the d states' centre up by up to 0.4 eV and the anion's p down by up to 0.6 in the five where those were compared, while another choice of orbitals often changes a share by 10 to 60% of itself."}, "notes": ["Our DFT code projects the states on free atoms' orbitals, made orthogonal by Löwdin's method, and our own script averages over energy, so counts and shares are approximate.", "A shell's centre is the mean energy of the middle 80% of its filled states, over all its element's atoms, and its marks are the means around their 10% and 90% points. Its count includes its share of the bonds, so a formally empty shell has one too.", "What a shell has below the lowest energy that is counted, as in the 2s bands of N, O and F, is left out, so its count can be short.", "Energies are from the valence-band top, and states are counted down to −12 eV. A shell may have gaps between its marks, so its centre is a mean and needn't be a level. Weight in a distant band can pull a mark far out, and the centre too.", "The U lowers the filled states of the shell that it acts on and raises the empty ones, so these figures depend on its size.", "The shares of the highest filled and the lowest empty state are means over any states that are degenerate with them. Those within 0.3 eV can differ, since a flatter band nearby can outweigh that state.", "The rest of the states lies in shells that aren't named, such as most elements' outer s, or in no orbital, as between the atoms. Most metals' empty p shells aren't projected on, so their neighbours' counts and shares take in part of that weight.", "The d shell of Nd is wide enough to take in part of the neighbours' states, so its weight in the filled states can be too high.", "The remaining notes are on the crystal's structure and ground state.", "Nd is calculated as trivalent, with its 4f electrons held in the core, so their moment and levels are left out. Its PAW file is pslibrary's, regenerated with an added f projector that was set by agreement with VASP.", "In our tests on ten oxides and oxychlorides of divalent Cu, the gap in r²SCAN with a U missed measured ones by 0.4 eV on average, and was from 1.0 too narrow to 0.4 too wide.", "r²SCAN+U can choose the wrong magnetic order, or give one to a crystal that really has none."], "caution": "The crystal's structure or ground state is in some doubt; see the notes after the results.", "values": {"filled_shells": {"Nd 5d": {"electrons_per_atom": 1.2, "centre_eV": -3.18, "lower_mark_eV": -5.4, "upper_mark_eV": -1.5}, "Cu 3d": {"electrons_per_atom": 9.2, "centre_eV": -3.6, "lower_mark_eV": -5.5, "upper_mark_eV": -1.4}, "O 2p": {"electrons_per_atom": 5.0, "centre_eV": -2.73, "lower_mark_eV": -5.4, "upper_mark_eV": -0.9}}, "shares_within_0.3_eV_of_the_valence_band_top_percent": {"O 2p": 68, "Cu 3d": 26, "Nd 5d": 2, "the rest": 4}, "shares_within_0.3_eV_of_the_conduction_band_bottom_percent": {"Cu 3d": 61, "O 2p": 27, "Nd 5d": 2, "the rest": 9}, "shares_of_the_highest_filled_state_percent": {"O 2p": 70, "Cu 3d": 25, "Nd 5d": 2, "the rest": 4}, "shares_of_the_lowest_empty_state_percent": {"Cu 3d": 63, "O 2p": 21, "Nd 5d": 3, "the rest": 12}}, "structure": {"cell": {"a": 5.728, "b": 10.016, "c": 3.77}, "sites": [["Nd", "4g", 0.1451, 0.1505, 0], ["Cu", "4h", 0.1894, 0.4065, 0.5], ["O", "2b", 0, 0, 0.5], ["O", "4g", 0.2249, 0.4007, 0], ["O", "4h", 0.0892, 0.7033, 0.5]], "relaxed_in": "r²SCAN+U (U = 3 eV on Cu)", "starting_structure": "a measured one from the Crystallography Open Database"}, "ground_state": {"method": "r²SCAN+U", "program": "our DFT code", "energy_above_hull_meV_per_atom": 32, "magnetic_order_without_4f_moments": "antiferromagnetic"}, "notes_on_the_results": {"notes": ["The remaining notes are on the crystal's structure and ground state.", "The electrons with a U may settle in several states, and this is the lowest that a search found in this cell."]}, "run_times": {"this_property": ["Our DFT code, r²SCAN+U single point with density of states (36 atoms, 60 k-points, 480-point k-mesh for the density of states, spin-polarised): 3.4 min on 16 vCPUs (AMD EPYC)."]}}